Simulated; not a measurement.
{"formula": "Mg2NiH4", "space_group": "C2/c", "property": "spin–orbit splittings at the band edges", "method": {"name": "r²SCAN with spin–orbit coupling", "program": "dft", "known_error": "In our tests on 11 semiconductors with no atom heavier than tellurium, r²SCAN's split-off energies were typically 5% under the measured ones (in Carrier and Wei, arXiv:cond-mat/0403409), while its gaps are usually too narrow, and its spin splittings have had only one test against measurement (Sakano et al., arXiv:1205.3005)."}, "notes": ["The bands, and so the gap, were made self-consistent with spin–orbit coupling, with no atom moved.", "The crystal has an inversion, which with time reversal keeps every level twofold, so no band's spins are split.", "Coordinates of k are in the reciprocal axes of the conventional cell.", "The remaining notes are on the crystal's structure and ground state.", "The gap in r²SCAN is typically 20 to 30% too narrow, by our tests."], "values": {"r²SCAN_gap_without_the_coupling_eV": 1.91, "r²SCAN_gap_with_the_coupling_eV": 1.88, "valence_top_at": "Γ", "conduction_bottom_at": "near k = (0.62, 0, 0.08)", "valence_spin_splitting_meV": 0, "valence_spin_splitting_coefficient_α_eV_Å": 0, "conduction_spin_splitting_meV": 0, "conduction_spin_splitting_coefficient_α_eV_Å": 0}, "measured": ["Measured: band gap 1.68 eV (low-temperature monoclinic, powder, resistivity and reflection)."], "structure": {"cell": {"a": 14.259, "b": 6.349, "c": 6.426, "beta": 113.52}, "sites": [["Mg", "4e", 0, 0.025, 0.25], ["Mg", "4e", 0, 0.5275, 0.25], ["Mg", "8f", 0.236, 0.0129, 0.9207], ["Ni", "8f", 0.1202, 0.2301, 0.0822], ["H", "8f", 0.0116, 0.2921, 0.0554], ["H", "8f", 0.1235, 0.0106, 0.5771], ["H", "8f", 0.1385, 0.3146, 0.8776], ["H", "8f", 0.2093, 0.3059, 0.3025]], "relaxed_in": "r²SCAN", "starting_structure": "a calculated one from the Materials Project"}, "ground_state": {"method": "r²SCAN", "program": "dft", "energy_above_hull_meV_per_atom": 0, "magnetic_order": "none"}, "notes_on_the_results": {"notes": ["Without the coupling, the valence edge at Γ has three levels within 291 meV. With it, the second pair of levels there lies 79 meV lower than the first, and the third 299 meV lower. The closest fit to one threefold level has a split-off energy of 43 meV. That doesn't count as a value, since unrelated levels can fit so small an energy by chance.", "Without the coupling, the conduction edge isn't a threefold level that lies clear of the other bands, so it gets no split-off energy."]}, "run_times": {"this_property": ["r²SCAN+SOC single point with band energies (28 atoms, 36 k-points, with a search for the band edges over many further k-points): 18 s on 16 vCPUs (AMD EPYC)."]}}